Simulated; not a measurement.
{"formula": "AcGaZrO5", "space_group": "C2/c", "property": "effective masses", "method": {"name": "r²SCAN without spin–orbit coupling or phonons, as the bare bands' conductivity masses, averaged over each edge's carriers at 300 K", "program": "The DFT code and BoltzTraP2 26.3.1"}, "notes": ["A carrier's mass is the harmonic mean over directions.", "The distance to the next band is the least at one k-point, among the states within 0.1 eV of the edge.", "Spin–orbit coupling on its heavy atoms can change the masses markedly.", "Coordinates of k are in the reciprocal axes of the conventional cell.", "The remaining notes are on the crystal's structure and ground state.", "The gap in r²SCAN is typically 20 to 30% too narrow, by our tests."], "caution": "Some of these results are doubtful; see the notes after them.", "structure": {"cell": {"a": 6.951, "b": 9.544, "c": 7.52, "beta": 111.51}, "sites": [["Ga", "4e", 0, 0.3174, 0.25], ["Ac", "4e", 0, 0.6657, 0.25], ["Zr", "4a", 0, 0, 0], ["O", "4e", 0, 0.9215, 0.25], ["O", "8f", 0.1053, 0.2056, 0.1065], ["O", "8f", 0.1848, 0.4395, 0.4214]], "relaxed_in": "r²SCAN", "starting_structure": "a calculated one from the Alexandria database"}, "values": {"electron_mass_mₑ": 0.47, "electron_masses_by_direction_mₑ": {"along b": 0.41, "at 12° from the normal to the bc plane": 0.48, "at 12° from c": 0.53}, "electron_density_of_states_mass_mₑ": 0.46, "effective_density_of_conduction_states_at_300_K_per_cm3": 7.7e+18, "conduction_bottom_at": "Γ", "distance_to_the_next_conduction_band_eV": 0.47, "hole_mass_mₑ": 3.0, "hole_masses_by_direction_mₑ": {"at 3° from the normal to the bc plane": 1.8, "at 3° from c": 3.2, "along b": 8.0}, "hole_density_of_states_mass_mₑ": 6.8, "effective_density_of_valence_states_at_300_K_per_cm3": 4.4e+20, "valence_top_at": "near k = (0.29, 0, −0.15)", "distance_to_the_next_valence_band_eV": 0.0}, "ground_state": {"method": "r²SCAN", "program": "dft", "energy_above_hull_meV_per_atom": 20, "magnetic_order": "none"}, "notes_on_the_results": {"notes": ["With spin–orbit coupling the valence top is at Γ, so the holes' masses may differ from these."], "on_the_method": {"known_error": "We have no test on bands as narrow as its holes', whose masses depend strongly on the functional, and whose real carriers often hop as small polarons, while in our tests the electrons' masses of 12 semiconductors were 8% off HSE06's."}}, "run_times": {"this_property": ["r²SCAN single point with band energies, 5 runs (16 atoms, 45 k-points): from 10 s (bands at 72 k-points) to 38 s (bands at 320 k-points) on 16 vCPUs, summing to 2.1 min.", "r²SCAN single point with band energies, 2 runs (16 atoms, 45 k-points): 20 s (bands at 1 k-point) and 26 s (bands at 14 k-points) on 4 vCPUs (Intel Xeon).", "BoltzTraP2, band interpolation and Boltzmann transport (16 atoms, 7 bands, 605 irreducible k-points): 42 s on 4 vCPUs (AMD EPYC).", "Together these used 39 vCPU-minutes."]}}